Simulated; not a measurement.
{"formula": "Ba2Co3N2", "space_group": "Cmce", "property": "effective masses", "method": {"name": "r²SCAN without spin–orbit coupling or phonons, as the bare bands' conductivity masses, averaged over each edge's carriers at 300 K", "program": "The DFT code and BoltzTraP2 26.3.1", "known_error": "We have no test on magnets, whose masses depend strongly on the functional."}, "notes": ["A carrier's mass is the harmonic mean over directions.", "The distance to the next band is the least at one k-point, among the states within 0.1 eV of the edge.", "The masses are averaged over magnetic domains.", "The moments are held in their order, which a real crystal may have lost at 300 K. Another order, even of nearly the same energy, can halve or double a heavy mass.", "The remaining notes are on the crystal's structure and ground state.", "r²SCAN can choose the wrong magnetic order, or give one to a crystal that really has none.", "r²SCAN puts the magnetic metals Cr, Fe and Co too low in energy beside many of their compounds, so this crystal's energy above the hull may be too high."], "caution": "Some of these results are doubtful; see the notes after them.", "structure": {"cell": {"a": 7.148, "b": 10.497, "c": 7.323}, "sites": [["Ba", "8f", 0, 0.1703, 0.4115], ["Co", "4a", 0, 0, 0], ["Co", "8e", 0.25, 0.4337, 0.25], ["N", "8f", 0, 0.0693, 0.764]], "relaxed_in": "r²SCAN", "starting_structure": "a guess, made by putting other elements into another crystal's structure, and relaxing or resizing it with learned potentials"}, "values": {"electron_mass_mₑ": 0.91, "electron_masses_by_direction_mₑ": {"along c": 0.46, "along a": 1.1, "along b": 4.0}, "electron_density_of_states_mass_mₑ": 1.5, "effective_density_of_conduction_states_at_300_K_per_cm3": 4.7e+19, "distance_to_the_next_conduction_band_of_its_spin_eV": 0.05, "hole_mass_mₑ": 0.72, "hole_masses_by_direction_mₑ": {"along a": 0.44, "along c": 0.66, "along b": 2.6}, "hole_density_of_states_mass_mₑ": 0.93, "effective_density_of_valence_states_at_300_K_per_cm3": 2.3e+19, "distance_to_the_next_valence_band_of_its_spin_eV": 0.25}, "ground_state": {"method": "r²SCAN", "program": "dft", "energy_above_hull_meV_per_atom": 89, "magnetic_order": "antiferromagnetic"}, "notes_on_the_results": {"notes": ["The real crystal may be a metal, without these band edges.", "The magnetic cell is twice as large as the crystal's primitive cell. That folds the bands, so the next band can be the same one, brought from another wavevector.", "The remaining notes are on the crystal's structure and ground state.", "In its magnetic order, a distortion strains the crystal by up to 0.9% and shifts atoms by up to 0.09 Å, which is averaged out in the structure that is given.", "Calculated moments can open a gap as narrow as this crystal's in one that is really a metal, as r²SCAN's do in TaSe₂, though a real gap may also be wider."]}, "run_times": {"this_property": ["r²SCAN single point with band energies, 6 runs (28 atoms, 84 k-points, spin-polarised): from 69 s (bands at 58 k-points) to 4.5 min (bands at 320 k-points) on 16 vCPUs (AMD EPYC), summing to 17 min.", "BoltzTraP2, band interpolation and Boltzmann transport (28 atoms, 18 bands, 633 irreducible k-points): 59 s on 4 vCPUs (AMD EPYC).", "Together these used 4.7 vCPU-hours."]}}